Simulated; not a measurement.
{"formula": "Mg3Sb2", "space_group": "P-3m1", "property": "Raman spectrum", "method": {"name": "harmonic modes at Γ, from force constants by displacements in r²SCAN+rVV10, and Born charges and Raman tensors by perturbation theory in r²SCAN, with Placzek's formula for a powder's areas at 532 nm and 300 K, off resonance", "program": "The DFT code, with our own scripts for the modes, their symmetries and their areas", "known_error": "In our tests on 40 insulators, half of 110 measured Raman lines were met within 1.4%, and nine in ten within 7%; the line of largest area was the one that is measured strongest in 8 of 10 crystals (whose spectra we took from memory), and no efficiency was set against a measured one."}, "notes": ["Strongest means of largest area. Widths aren't calculated, and a narrow line may stand taller.", "The values leave out spin–orbit coupling.", "The remaining notes are on the crystal's structure and ground state.", "A real form can lie above another if it is made at high pressure or temperature. DFT can also misrank two forms, as r²SCAN puts rutile above anatase, and hcp Co above bcc.", "Without spin–orbit coupling, a narrow gap in r²SCAN+rVV10 of a compound of Sb, Te, Hg or Tl can be too wide as well as too narrow.", "With spin–orbit coupling a gap in r²SCAN+rVV10 is usually too narrow, so it needn't be nearer the real one than the gap without."], "caution": "Some of these results are doubtful; see the notes after them.", "values": {"lines_allowed_by_symmetry": 4, "strongest_line_cm-1": 123, "strongest_line_percent_of_area": 60, "strongest_line_efficiency_1e-9_per_cm_per_sr": 7000, "total_efficiency_1e-9_per_cm_per_sr": 12000, "lines": [{"frequency_cm-1": 78, "symmetry": "Eg", "area_percent_of_strongest": 62, "kinetic_energy_and_motion": "Sb 91%"}, {"frequency_cm-1": 123, "symmetry": "A1g", "area_percent_of_strongest": 100, "kinetic_energy_and_motion": "Sb 99%"}, {"frequency_cm-1": 223, "symmetry": "A1g", "area_percent_of_strongest": 2, "kinetic_energy_and_motion": "Mg 99%"}, {"frequency_cm-1": 250, "symmetry": "Eg", "area_percent_of_strongest": 2, "kinetic_energy_and_motion": "Mg 91%"}], "optical_modes_by_where_symmetry_allows_them": {"Raman": "2A1g + 2Eg", "infrared": "2A2u + 2Eu"}, "mean_electronic_permittivity": 11.26}, "structure": {"cell": {"a": 4.554, "c": 7.216}, "sites": [["Mg", "1a", 0, 0, 0], ["Mg", "2d", "1/3", "2/3", 0.3666], ["Sb", "2d", "1/3", "2/3", 0.7721]], "relaxed_in": "r²SCAN+rVV10", "starting_structure": "a measured one from the Crystallography Open Database"}, "ground_state": {"method": "r²SCAN+rVV10", "program": "dft", "energy_above_hull_meV_per_atom": 7, "magnetic_order": "none"}, "notes_on_the_results": {"notes": ["In the vibration at 123 cm⁻¹, with the largest move of an atom taken as 0.1 Å, the first-order changes of length include −0.05 to +0.07 Å for Mg–Sb (2.81 to 3.10 Å long, and changing most at 2.93).", "For the three strongest lines, the sites with at least 15% of the kinetic energy are: Sb (99%) in the A1g line at 123 cm⁻¹; Sb (91%) in the Eg line at 78 cm⁻¹; Mg2 (91%) in the Eg line at 250 cm⁻¹. An element's sites are numbered in the structure's order.", "With a least direct gap of only 1.76 eV in r²SCAN+rVV10, the Raman strengths are rough, and in our test a gap of 1.2 eV gave ZnO the wrong strongest line. They grow fast as a gap narrows, so any error in the gap shows in them, and a laser of 2.33 eV that is near the real gap, or above it, gives other strengths, by resonance.", "A separate calculation of its harmonic spectrum, by frozen waves, found no imaginary mode at its own wavevectors.", "The remaining notes are on the crystal's structure and ground state.", "The crystal lies 7 meV per atom above another structure of this formula, one from the Materials Project in space group Ia-3."]}, "run_times": {"this_property": ["r²SCAN+rVV10 finite-difference Γ-point phonons with their ground state (5 atoms, 144 k-points): 12 s on 16 vCPUs (AMD EPYC).", "r²SCAN DFPT permittivity and Born charges with their ground state (5 atoms, 144 k-points, 1,152-point k-mesh for the density and further k-points of its own for the field's response): 1.8 min on 4 vCPUs (AMD EPYC).", "r²SCAN DFPT Raman tensors and χ⁽²⁾ with their ground state (5 atoms, 100 k-points, 1,764-point k-mesh for the density and further k-points of its own for the field's response): 84 s on 16 vCPUs (AMD EPYC).", "Together these used 33 vCPU-minutes."]}}